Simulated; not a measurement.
{"material": "Pbcn W₂C(010) on Pm-3m RuAl(110)", "family": "joints between two conductors", "design": {"substrate": "RuAl", "film": "W2C", "fit": 1}, "method": "One abrupt interface between two stoichiometric slabs in vacuum, at 0 K, with the film strained to the substrate. Each crystal was relaxed beforehand in r²SCAN+rVV10 in VASP. The learned potential PET-MAD ranked its faces and endings, and with D3 chose the arrangement, and but for a ferromagnet set the film's thinning and inner displacements and each slab's far face, which DFT holds as they are. r²SCAN+rVV10 in our DFT code (PAW, 480 eV, dipole correction) relaxed up to 6 Å on each side of the interface, and the same atoms of each slab alone, for up to three pairs of endings. The values are those of the pair with the highest work of separation less what its two cuts cost in the potential.", "check_against_measurements": {"summary": "The works were compared with published values for 30 pairs. The 6 pairs of solid elements, whose values rest on estimated surface energies, were 0.27 J/m² off (root mean square), but the 24 of a metal on a carbide, nitride or boride, mostly measured as liquid drops and then raised by 28% (the median by which the solid metals' calculated surface energies exceed their liquids' measured surface tensions), were 1.3 J/m² too high on average, and their differences hardly beat predicting none (1.15 against 1.26 J/m²). The work functions of 41 faces, nearly all of elements, were 0.31 eV off, and 0.11 eV too low on average. Works between other compounds, and the distance, are unchecked. About a fifth of the library was added after this comparison: most of its magnets, ordered alloys and semimetals, every crystal of over 24 atoms, and those with Pr, Nd or a noble gas.", "properties": {"work of separation": {"bar": "missed, with an error in a change of 1.18 J/m², against a bar of 0.45 and 1.44 for predicting no change", "least_change_taken_as_resolved": "1.45 J/m²"}, "contact potential": {"bar": "missed, with an error in a change of 0.41 eV, against a bar of 0.30 and 0.82 for predicting no change", "least_change_taken_as_resolved": "0.45 eV"}}}, "known_limit": "Where a line on other endings gives only their values, their warnings weren't printed. Such an ending may have a field, charge in its bands, next to no gap or rearranged atoms, as about half of those in a test of junctions did.", "warnings": ["Nothing tests whether the two crystals would react, or whether this interface could be grown. Other faces, endings or oxygen contents can give very different values."], "substrate": {"formula": "RuAl", "space_group": "Pm-3m", "lattice_lengths_A": [2.979, 2.979, 2.979], "face": "(110)", "cells_in_the_ending": 1, "outer_planes_before_relaxing": "RuAl, RuAl at 2.1 Å", "bare_work_function_eV": 4.82}, "film": {"formula": "W2C", "space_group": "Pbcn", "lattice_lengths_A": [4.705, 6.063, 5.194], "face": "(010)", "cells_in_the_ending": 1, "outer_planes_before_relaxing": "W₂C, W₂C at 1.6 Å", "bare_work_function_eV": 4.66}, "fit": "3 cells of W₂C(010) on 6 of RuAl(110), with [001] along [1-11], in 75.3 Å² and 144 atoms; the film is strained by +3.4% and −0.7% in the plane and −1.6% along its normal", "values": {"work_of_separation_J_per_m2": 4.84, "shortest_distance_across_A": 2.05, "contact_potential_eV": -0.16}, "standard_errors": {"work_of_separation_J_per_m2": 0.13, "contact_potential_eV": 0.14, "shortest_distance_across_A": 0.02}, "definitions": {"work_of_separation_J_per_m2": "The energy to part the interface into two relaxed slabs, with the film still strained.", "shortest_distance_across_A": "The shortest distance between an atom of the substrate and one of the film.", "contact_potential_eV": "The film's work function less the substrate's, on the bare faces that join.", "standard_errors": "Rough allowances for tied endings, a field in a slab or charge in r²SCAN's bands. They aren't statistical, and leave out the method's own error."}, "search": ["the learned potential PET-MAD, with D3's dispersion, relaxed 32 placings of 2 pairs of endings, and has a work of separation of 4.82 J/m² for this one", "RuAl ends, before relaxing and in one cell of its face, in RuAl, RuAl at 2.1 Å", "W₂C ends, before relaxing and in one cell of its face, in W₂C, W₂C at 1.6 Å"], "other_endings": ["in the same DFT with W₂C ending in W₂C, W₂C at 1.5 Å, which ranks 0.21 J/m² behind: contact potential −0.44 eV and work of separation 4.58 J/m²", "another pair of endings ties with the first, in this ranking or in the potential's alone, so its values could have come first"], "bonding": "shortest distance across 2.05 Å (C–Ru, the film's atom first); contacts within 1.17 times their covalent radii and 0.7 Å of both atoms' shortest: C–Ru 4.0 per nm² at 2.05–2.33 Å, C–Al 2.7 per nm² at 2.21–2.22 Å, W–Ru 13.3 per nm² at 2.46–3.03 Å, W–Al 10.6 per nm² at 2.67–2.87 Å", "structure": {"cell_A": [[2.979, 4.212, 0.0], [-11.915, 8.425, 0.0], [0.0, 0.0, 38.4]], "symbols": "Ru Al Ru Al Ru Al Ru Al Ru Al Ru Al Ru Al Ru Al Ru Al Ru Al Ru Al Ru Al Ru Al Ru Al Ru Al Ru Al Ru Al Ru Al Ru Al Ru Al Ru Al Ru Al Ru Al Ru Al Ru Al Ru Al Ru Al Ru Al Ru Al Ru Al Ru Al Ru Al Ru Al Ru Al Ru Al Ru Al C W W W W C C W W W W C C W W W W C C W W W W C C W W W W C C W W W W C C W W W W C C W W W W C C W W W W C C W W W W C C W W W W C C W W W W C", "substrate_atoms": 72, "positions_from_the_learned_potential_A": [[-8.93, 10.53, 7.65], [-7.44, 8.42, 7.69], [-8.93, 8.42, 9.76], [-7.44, 10.53, 9.72], [-8.93, 10.53, 11.83], [-7.45, 8.42, 11.84], [-8.95, 8.41, 13.93], [-7.47, 10.52, 13.92], [-8.98, 10.5, 16.04], [-7.48, 8.4, 16.0], [-9.04, 8.29, 18.22], [-7.5, 10.41, 18.03], [-5.95, 6.32, 7.65], [-4.46, 4.21, 7.69], [-2.98, 8.42, 9.76], [-4.47, 6.31, 9.72], [-5.96, 6.32, 11.83], [-4.47, 4.21, 11.84], [-5.94, 4.22, 13.93], [-4.45, 6.33, 13.92], [-5.93, 6.35, 16.01], [-4.42, 4.25, 16.01], [-5.85, 4.35, 18.22], [-4.41, 6.44, 18.03], [-5.95, 10.53, 7.65], [-4.46, 8.42, 7.69], [-5.96, 8.42, 9.76], [-7.44, 6.31, 9.72], [-5.96, 10.53, 11.83], [-4.47, 8.42, 11.84], [-5.96, 8.42, 13.93], [-7.45, 6.32, 13.93], [-5.99, 10.5, 16.01], [-4.43, 8.45, 16.0], [-5.96, 8.42, 18.2], [-7.45, 6.32, 17.95], [-2.98, 6.32, 7.65], [-1.49, 4.21, 7.69], [-2.98, 4.21, 9.76], [-1.49, 6.31, 9.72], [-2.98, 6.32, 11.83], [-1.49, 4.21, 11.84], [-2.96, 4.22, 13.94], [-1.47, 6.33, 13.93], [-2.93, 6.35, 16.04], [-1.43, 4.23, 16.03], [-2.86, 4.27, 18.18], [-1.48, 6.42, 18.05], [0.0, 2.1, 7.65], [-10.42, 8.42, 7.69], [-8.93, 12.63, 9.76], [-10.42, 10.53, 9.72], [0.0, 2.1, 11.83], [-10.42, 8.42, 11.84], [2.96, 4.21, 13.94], [1.47, 2.1, 13.93], [-0.02, 2.09, 16.06], [-10.47, 8.39, 16.01], [2.86, 4.16, 18.17], [-10.43, 10.42, 18.05], [0.0, 6.32, 7.65], [1.49, 4.21, 7.69], [0.0, 4.21, 9.76], [-1.49, 2.1, 9.72], [0.0, 6.32, 11.83], [1.49, 4.21, 11.84], [0.0, 4.21, 13.94], [-1.49, 2.11, 13.93], [-2.95, 2.12, 16.06], [1.43, 4.2, 16.03], [0.01, 4.2, 18.73], [-1.49, 2.11, 18.08], [0.49, 0.7, 30.75], [1.68, 4.12, 30.45], [-9.64, 9.93, 30.45], [0.01, 2.12, 29.15], [-7.97, 11.93, 29.15], [-0.01, 4.22, 29.17], [-1.49, 2.11, 27.66], [-9.46, 9.85, 27.65], [1.51, 4.2, 27.65], [-7.92, 11.91, 26.16], [-0.03, 2.14, 26.16], [1.98, 2.81, 26.13], [0.49, 0.71, 24.7], [1.46, 4.24, 24.65], [-9.43, 9.82, 24.64], [-0.0, 2.11, 23.2], [-10.95, 7.75, 23.17], [-0.01, 4.22, 23.15], [-1.5, 2.11, 21.7], [-9.4, 9.93, 21.54], [1.45, 4.2, 21.61], [-10.93, 7.84, 20.31], [0.1, 2.02, 20.36], [1.94, 3.0, 19.91], [-7.45, 6.32, 30.75], [-6.26, 9.74, 30.45], [-5.67, 7.12, 30.45], [-7.93, 7.74, 29.15], [-4.0, 9.12, 29.15], [-7.95, 9.83, 29.17], [-9.44, 7.73, 27.66], [-5.49, 7.04, 27.65], [-6.44, 9.82, 27.65], [-3.95, 9.1, 26.16], [-7.98, 7.76, 26.16], [-5.96, 8.43, 26.13], [-7.45, 6.32, 24.71], [-6.49, 9.86, 24.67], [-5.44, 6.99, 24.67], [-7.93, 7.74, 23.23], [-4.0, 9.12, 23.23], [-7.99, 9.86, 23.16], [-9.4, 7.76, 21.72], [-5.5, 7.02, 21.77], [-6.42, 9.84, 21.78], [-4.09, 9.18, 20.31], [-7.83, 7.68, 20.32], [-5.97, 8.44, 20.23], [-3.48, 3.51, 30.75], [-2.29, 6.93, 30.45], [-1.69, 4.31, 30.45], [-3.96, 4.93, 29.15], [-0.03, 6.31, 29.15], [-3.98, 7.02, 29.17], [-5.47, 4.92, 27.66], [-1.52, 4.23, 27.65], [-2.47, 7.01, 27.65], [0.02, 6.29, 26.16], [-4.01, 4.95, 26.16], [-1.99, 5.62, 26.13], [-3.48, 3.51, 24.7], [-2.5, 7.04, 24.65], [-1.48, 4.19, 24.65], [-3.96, 4.9, 23.17], [-0.01, 6.32, 23.2], [-3.94, 7.0, 23.16], [-5.51, 4.88, 21.72], [-1.47, 4.23, 21.61], [-2.53, 6.94, 21.56], [-3.09, 2.2, 20.36], [-3.97, 4.8, 20.32], [-1.96, 5.45, 19.91]], "relaxed_positions_A": [[-8.93, 10.53, 7.65], [-7.44, 8.42, 7.69], [-8.93, 8.42, 9.76], [-7.44, 10.53, 9.72], [-8.93, 10.53, 11.83], [-7.45, 8.42, 11.84], [-8.95, 8.41, 13.94], [-7.46, 10.52, 13.93], [-8.97, 10.5, 16.05], [-7.48, 8.4, 16.04], [-9.04, 8.3, 18.26], [-7.5, 10.4, 18.07], [-5.95, 6.32, 7.65], [-4.46, 4.21, 7.69], [-2.98, 8.42, 9.76], [-4.47, 6.31, 9.72], [-5.96, 6.32, 11.83], [-4.47, 4.21, 11.84], [-5.94, 4.22, 13.95], [-4.45, 6.33, 13.93], [-5.92, 6.34, 16.04], [-4.42, 4.24, 16.04], [-5.86, 4.34, 18.26], [-4.41, 6.44, 18.06], [-5.95, 10.53, 7.65], [-4.46, 8.42, 7.69], [-5.96, 8.42, 9.76], [-7.44, 6.31, 9.72], [-5.96, 10.53, 11.83], [-4.47, 8.42, 11.84], [-5.96, 8.42, 13.94], [-7.45, 6.32, 13.94], [-5.99, 10.5, 16.04], [-4.43, 8.45, 16.04], [-5.96, 8.42, 18.26], [-7.45, 6.32, 17.99], [-2.98, 6.32, 7.65], [-1.49, 4.21, 7.69], [-2.98, 4.21, 9.76], [-1.49, 6.31, 9.72], [-2.98, 6.32, 11.83], [-1.49, 4.21, 11.84], [-2.96, 4.22, 13.95], [-1.47, 6.33, 13.94], [-2.94, 6.35, 16.05], [-1.42, 4.23, 16.07], [-2.89, 4.26, 18.21], [-1.49, 6.39, 18.06], [0.0, 2.1, 7.65], [-10.42, 8.42, 7.69], [-8.93, 12.63, 9.76], [-10.42, 10.53, 9.72], [0.0, 2.1, 11.83], [-10.42, 8.42, 11.84], [2.96, 4.2, 13.95], [1.47, 2.09, 13.94], [-0.02, 2.07, 16.07], [-10.47, 8.39, 16.03], [2.89, 4.16, 18.2], [-10.42, 10.44, 18.07], [0.0, 6.32, 7.65], [1.49, 4.21, 7.69], [0.0, 4.21, 9.76], [-1.49, 2.1, 9.72], [0.0, 6.32, 11.83], [1.49, 4.21, 11.84], [0.0, 4.21, 13.95], [-1.49, 2.1, 13.94], [-2.95, 2.13, 16.07], [1.42, 4.19, 16.06], [0.02, 4.2, 18.6], [-1.49, 2.11, 18.1], [0.48, 0.71, 30.82], [1.67, 4.12, 30.53], [-9.65, 9.93, 30.52], [0.0, 2.12, 29.23], [-7.98, 11.93, 29.22], [-0.02, 4.22, 29.24], [-1.5, 2.11, 27.74], [-9.47, 9.85, 27.72], [1.5, 4.2, 27.73], [-7.93, 11.91, 26.24], [-0.04, 2.14, 26.24], [1.97, 2.81, 26.21], [0.48, 0.71, 24.77], [1.47, 4.24, 24.72], [-9.46, 9.84, 24.71], [0.0, 2.13, 23.23], [-10.97, 7.74, 23.22], [-0.02, 4.22, 23.22], [-1.5, 2.11, 21.71], [-9.38, 9.9, 21.61], [1.46, 4.22, 21.69], [-10.93, 7.88, 20.35], [0.1, 2.06, 20.35], [1.99, 2.98, 19.99], [-7.46, 6.32, 30.82], [-6.27, 9.74, 30.53], [-5.67, 7.12, 30.52], [-7.94, 7.74, 29.23], [-4.01, 9.12, 29.22], [-7.96, 9.84, 29.24], [-9.45, 7.73, 27.74], [-5.5, 7.04, 27.72], [-6.45, 9.82, 27.73], [-3.96, 9.11, 26.24], [-7.99, 7.76, 26.24], [-5.97, 8.43, 26.21], [-7.46, 6.33, 24.78], [-6.49, 9.86, 24.74], [-5.46, 7.0, 24.74], [-7.95, 7.76, 23.3], [-4.0, 9.11, 23.3], [-7.99, 9.87, 23.23], [-9.4, 7.76, 21.79], [-5.51, 6.99, 21.82], [-6.43, 9.87, 21.82], [-4.1, 9.17, 20.35], [-7.84, 7.68, 20.35], [-5.97, 8.43, 20.31], [-3.49, 3.51, 30.82], [-2.3, 6.93, 30.53], [-1.7, 4.31, 30.52], [-3.97, 4.93, 29.23], [-0.03, 6.32, 29.22], [-3.99, 7.03, 29.24], [-5.47, 4.92, 27.74], [-1.53, 4.23, 27.72], [-2.47, 7.01, 27.73], [0.01, 6.3, 26.24], [-4.01, 4.95, 26.24], [-2.0, 5.62, 26.21], [-3.48, 3.51, 24.77], [-2.48, 7.02, 24.71], [-1.5, 4.2, 24.72], [-3.95, 4.91, 23.22], [-0.03, 6.31, 23.23], [-3.96, 7.0, 23.24], [-5.52, 4.89, 21.79], [-1.49, 4.21, 21.69], [-2.56, 6.97, 21.62], [-3.11, 2.15, 20.35], [-3.99, 4.77, 20.36], [-2.03, 5.47, 20.01]], "largest_force_eV_per_A": 0.043}, "run_times": ["structure search with the learned potential PET-MAD and D3 (144 atoms): 210 s on 16 vCPUs (AMD EPYC).", "r²SCAN+rVV10 relaxation of a slab in our DFT code, 5 runs (72 to 144 atoms): 59 to 618 s each on 16 vCPUs (AMD EPYC, Intel Xeon).", "r²SCAN+rVV10 single point of a slab in our DFT code, 5 runs (72 to 144 atoms): 40 to 171 s each on 16 vCPUs (AMD EPYC, Intel Xeon)."]}